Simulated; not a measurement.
{"material": "amorphous SiO₂/largely crystalline HfO₂ with an oxide layer of 50% Bi and 50% Sc, at 3.6×10¹⁴ cations/cm²", "family": "thinner and thicker dipole layers between amorphous silica and largely crystalline hafnia", "design": {"dopant": "Sc", "codopant": "Bi", "share": 50, "cations": 4}, "added_cations_1e14_per_cm2": {"Bi": 1.81, "Sc": 1.81}, "method": "Learned potentials made this structure. NEP89 quenched the two films, and PET-MAD relaxed them, and then, with every mass set to 25 u, melted the middle of the stack at 5000 K, held it at 3200 K for 4.5 ps, cooled it to 1400 K in 9 ps and then to 100 K, and relaxed it. r²SCAN at 500 eV (PAW, Γ point, dipole correction) then relaxed it for up to 12 steps, towards 0.12 eV/Å. Atoms tagged 0 stayed where the potentials put them, and those tagged 2 moved as one body. The undoped stacks' and crystalline oxides' values were calculated beforehand in the DFT code, with the same PAW files. A threshold shift is the vacuum step of a blank, which is the same stack with a layer of HfO₂, less this stack's. The blank's layer has as many cations as this one. What HSE06 adds to the blank is taken from a blank with eight. No cell was tested for whether bonds still join the silica to the hafnia.", "check_against_measurements": "At this dose the method failed its check. With La, Al and Y, mean shifts from the blank were 0.165 V off, where predicting no shift gives 0.166, though the three came out in the measured order. From the stack with no layer, which wasn't the check's zero, they were 0.05 V off. The measured values were interpolated or scaled from other doses, and the other elements and quantities are unchecked at this one. No measured shift was compared for Bi. Measured with Sc alone, in other stacks: −0.05 V for a whole film of its oxide, with fixed charge taken out (Adachi et al., ECS Transactions 11(4), 157, 2007).", "limits": "There is no silicon channel, gate metal or fixed charge, and the layer was put at the interface by hand. The potentials have no explicit long-range electrostatics. PET-MAD's energies favour large dipoles more than r²SCAN's do, so it probably exaggerates differences between layers. The slab's free faces can set its gap. The melt's height is fixed by an assumed volume for each oxide, which the added thickness mostly repeats.", "note": "This is one small glass. Its step scatters from glass to glass by 0.6 to 1.2 V, depending on the layer, so only the mean of many is a prediction. A state's shares are as the DFT code divides it among the atoms, and another division would give other shares.", "zero_of_the_shifts": "The blank only adds HfO₂ to HfO₂, which should shift nothing, yet its vacuum step lies 0.21 ± 0.05 V from that of the stack with no layer, for an unknown cause. So the zero of these shifts is unsure by about that much, and those from the blank were mostly more negative than the measured ones.", "threshold_shift_of_all_cells_V": {"mean": -0.332, "standard_error": 0.062, "cells": 126, "mean_from_the_stack_with_no_layer": -0.119}, "r2SCAN": {"vacuum_step_hafnia_less_silica_eV": -1.904, "slab_gap_eV": 4.173, "highest_filled_state_shares": {"O": 0.9, "Si": 0.03, "Hf": 0.0, "Bi": 0.06, "Sc": 0.01}, "lowest_empty_state_shares": {"O": 0.39, "Si": 0.0, "Hf": 0.59, "Bi": 0.01, "Sc": 0.0}, "threshold_shift_V": 0.117, "largest_force_left_eV_per_angstrom": 0.075, "dopants": {"Bi": {"effective_coordination_number": 3.78, "oxygen_bond_angstrom": 2.226, "share_of_its_oxygens_on_Si": 0.89, "share_of_its_oxygens_on_Hf": 0.11}, "Sc": {"effective_coordination_number": 4.95, "oxygen_bond_angstrom": 2.082, "share_of_its_oxygens_on_Si": 0.91, "share_of_its_oxygens_on_Hf": 0.36}}, "Si_O_Si_bridges": 37, "oxygens_on_one_Si": 22, "O_O_bonds": 0}, "structure_from_the_learned_potentials": {"cell_angstrom": [10.5, 10.5, 28.0], "elements": "O O O O O Si Si O Si Si Si Si O O O O O O Si O O O Si O Si Si O Si Si O O O O O O Si O O O O Si O O O O Si Si Si O O O Si Si Si O O O O O O O Si O O O Si O O Si Si O O Hf O O O Hf Hf O O O O Hf O O Hf O O Hf O Hf O O O Hf O O O O O Hf Hf O O O O O O O Hf O O O O O O O Hf Hf Hf Hf O O O O O Hf O O Hf Hf O O Hf Hf O O Hf Hf O Hf Hf O O Bi O Sc O O O O Bi O Sc", "tags": "0001110111010010110000111011001110100011000101001010110000100111100011111221121121211121112222111222211222222112111211222111222222121121121112211111111111", "positions_angstrom": [[0.65, 7.372, 8.743], [7.923, 1.244, 8.972], [8.606, 9.774, 5.959], [0.871, 1.612, 11.498], [3.188, 1.039, 11.193], [7.829, 6.712, 10.134], [7.054, 9.508, 6.401], [6.656, 6.796, 11.239], [8.014, 2.824, 9.339], [6.24, 3.082, 11.815], [3.577, 5.791, 7.334], [4.738, 0.492, 11.346], [9.646, 9.429, 8.266], [1.666, 3.479, 5.407], [8.887, 7.916, 10.202], [0.365, 2.667, 7.505], [0.614, 4.918, 10.088], [2.931, 4.847, 15.408], [6.63, 6.561, 7.137], [2.725, 1.775, 7.028], [2.504, 6.864, 6.735], [7.392, 6.573, 8.581], [1.896, 1.579, 10.265], [0.548, 9.132, 10.714], [4.029, 0.254, 15.904], [6.426, 0.661, 8.709], [5.468, 0.325, 9.944], [9.852, 4.367, 10.908], [10.016, 9.482, 6.698], [9.395, 3.806, 5.634], [9.33, 2.995, 10.246], [8.632, 5.401, 10.687], [9.23, 7.934, 13.301], [0.58, 0.2, 6.515], [8.955, 10.161, 14.729], [1.262, 1.297, 7.518], [8.175, 3.65, 7.947], [7.003, 2.709, 5.708], [6.634, 3.146, 10.201], [2.388, 3.061, 9.787], [0.353, 3.848, 6.358], [1.536, 0.612, 8.947], [5.041, 6.431, 7.425], [7.545, 3.473, 12.654], [3.737, 4.37, 6.588], [1.748, 6.013, 15.319], [5.783, 1.675, 6.017], [3.136, 2.977, 6.023], [3.308, 1.225, 19.128], [4.432, 2.27, 5.29], [5.516, 1.659, 12.164], [7.929, 3.869, 6.36], [2.222, 4.688, 10.021], [0.013, 10.061, 15.191], [6.676, 9.743, 7.974], [6.801, 7.912, 6.232], [5.627, 1.62, 7.651], [6.175, 0.134, 5.575], [1.907, 3.379, 13.489], [0.434, 5.36, 6.975], [0.163, 8.031, 6.282], [10.214, 8.503, 9.482], [2.317, 6.878, 14.094], [5.202, 3.603, 16.779], [1.395, 6.492, 16.855], [0.928, 6.899, 7.188], [2.892, 5.455, 8.765], [7.207, 5.324, 6.25], [8.159, 8.934, 14.017], [0.391, 3.898, 13.868], [5.229, 4.286, 12.342], [10.246, 2.77, 14.829], [10.067, 2.593, 16.819], [1.563, 0.134, 20.697], [10.307, 8.239, 22.707], [6.872, 6.521, 18.997], [5.377, 8.604, 13.55], [3.31, 1.55, 21.181], [0.406, 5.246, 14.797], [10.288, 1.473, 18.978], [6.812, 0.181, 22.652], [0.968, 10.277, 13.847], [10.308, 6.799, 21.184], [3.338, 1.478, 15.07], [2.791, 5.303, 11.388], [8.547, 5.114, 18.501], [5.059, 7.914, 20.894], [3.139, 10.194, 17.169], [1.554, 0.541, 18.301], [5.036, 6.657, 13.479], [5.06, 9.387, 22.282], [8.571, 5.385, 20.698], [3.31, 0.181, 22.653], [8.556, 7.911, 20.896], [3.296, 3.183, 16.385], [5.651, 8.882, 18.08], [1.66, 2.357, 17.219], [6.806, 8.24, 22.71], [5.059, 2.665, 20.89], [6.811, 5.43, 22.653], [5.06, 4.136, 22.281], [1.646, 5.39, 18.631], [0.193, 9.448, 18.543], [10.312, 5.43, 22.657], [3.31, 5.432, 22.655], [3.31, 8.241, 22.708], [8.571, 0.134, 20.698], [1.562, 5.384, 20.698], [10.312, 0.179, 22.655], [10.154, 7.828, 17.42], [8.429, 1.316, 17.078], [8.56, 2.662, 20.895], [3.337, 6.503, 19.099], [0.276, 8.536, 15.657], [8.315, 3.777, 16.885], [1.559, 7.912, 20.897], [8.629, 6.483, 17.028], [6.786, 7.588, 17.103], [3.308, 6.801, 21.183], [6.807, 6.801, 21.184], [1.56, 9.386, 22.283], [5.344, 6.289, 16.864], [5.267, 0.986, 16.772], [7.067, 9.452, 12.957], [5.064, 0.138, 20.697], [10.312, 2.989, 22.705], [8.56, 9.385, 22.283], [6.808, 2.991, 22.706], [1.563, 2.662, 20.893], [1.562, 4.135, 22.282], [8.802, 0.066, 18.593], [3.312, 2.99, 22.707], [4.495, 9.532, 15.02], [5.016, 5.252, 18.471], [6.809, 1.552, 21.182], [10.353, 6.59, 19.066], [6.757, 1.096, 18.993], [8.563, 4.136, 22.282], [4.947, 0.054, 18.614], [6.75, 3.96, 18.857], [6.792, 2.567, 17.421], [10.311, 1.549, 21.181], [5.061, 5.386, 20.696], [10.449, 4.183, 18.186], [0.727, 8.277, 12.666], [10.151, 4.308, 12.495], [1.994, 1.419, 13.079], [4.463, 9.632, 12.138], [8.397, 8.924, 17.602], [7.114, 8.133, 15.052], [3.196, 4.171, 18.199], [7.013, 5.594, 13.0], [0.328, 0.539, 16.423], [3.559, 5.311, 13.129]]}, "structure_after_r2SCAN": {"cell_angstrom": [10.5, 10.5, 28.0], "elements": "O O O O O Si Si O Si Si Si Si O O O O O O Si O O O Si O Si Si O Si Si O O O O O O Si O O O O Si O O O O Si Si Si O O O Si Si Si O O O O O O O Si O O O Si O O Si Si O O Hf O O O Hf Hf O O O O Hf O O Hf O O Hf O Hf O O O Hf O O O O O Hf Hf O O O O O O O Hf O O O O O O O Hf Hf Hf Hf O O O O O Hf O O Hf Hf O O Hf Hf O O Hf Hf O Hf Hf O O Bi O Sc O O O O Bi O Sc", "tags": "0001110111010010110000111011001110100011000101001010110000100111100011111221121121211121112222111222211222222112111211222111222222121121121112211111111111", "positions_angstrom": [[0.65, 7.372, 8.743], [7.923, 1.244, 8.972], [8.606, 9.774, 5.959], [0.903, 1.586, 11.5], [3.201, 0.927, 11.197], [7.849, 6.724, 10.141], [7.054, 9.508, 6.401], [6.742, 6.873, 11.33], [8.066, 2.81, 9.33], [6.386, 2.854, 11.863], [3.577, 5.791, 7.334], [4.744, 0.377, 11.307], [9.646, 9.429, 8.266], [1.666, 3.479, 5.407], [8.928, 7.894, 10.186], [0.365, 2.667, 7.505], [0.684, 4.951, 10.146], [3.271, 4.505, 15.288], [6.63, 6.561, 7.137], [2.725, 1.775, 7.028], [2.504, 6.864, 6.735], [7.392, 6.573, 8.581], [1.93, 1.545, 10.276], [0.598, 9.178, 10.642], [4.477, 0.043, 15.499], [6.426, 0.661, 8.709], [5.42, 0.329, 9.88], [9.895, 4.369, 10.888], [10.016, 9.482, 6.698], [9.395, 3.806, 5.634], [9.409, 3.004, 10.194], [8.621, 5.37, 10.703], [9.744, 7.726, 13.009], [0.58, 0.2, 6.515], [9.386, 9.894, 14.47], [1.262, 1.297, 7.518], [8.175, 3.65, 7.947], [7.003, 2.709, 5.708], [6.735, 3.078, 10.263], [2.438, 3.042, 9.838], [0.353, 3.848, 6.358], [1.536, 0.612, 8.947], [5.041, 6.431, 7.425], [7.66, 3.158, 12.774], [3.737, 4.37, 6.588], [2.082, 5.667, 15.184], [5.783, 1.675, 6.017], [3.136, 2.977, 6.023], [3.813, 0.976, 18.781], [4.432, 2.27, 5.29], [5.586, 1.464, 12.167], [7.929, 3.869, 6.36], [2.288, 4.676, 10.027], [0.437, 9.759, 14.928], [6.676, 9.743, 7.974], [6.801, 7.912, 6.232], [5.627, 1.62, 7.651], [6.175, 0.134, 5.575], [2.214, 3.481, 13.092], [0.434, 5.36, 6.975], [0.163, 8.031, 6.282], [10.229, 8.515, 9.466], [2.513, 6.519, 13.923], [5.766, 3.515, 16.465], [1.868, 6.274, 16.673], [0.928, 6.899, 7.188], [2.892, 5.455, 8.765], [7.207, 5.324, 6.25], [8.62, 8.697, 13.674], [0.702, 3.771, 13.634], [5.42, 4.108, 12.317], [10.888, 2.353, 14.407], [10.605, 2.348, 16.499], [2.086, -0.115, 20.351], [10.83, 7.99, 22.361], [7.371, 6.298, 18.656], [5.82, 8.361, 13.079], [3.834, 1.302, 20.834], [0.693, 4.853, 14.861], [10.8, 1.243, 18.62], [7.335, -0.068, 22.306], [1.383, 9.981, 13.595], [10.832, 6.55, 20.838], [3.688, 1.26, 14.724], [2.976, 5.4, 11.271], [9.09, 4.884, 18.164], [5.582, 7.665, 20.547], [3.62, 9.95, 16.779], [2.066, 0.27, 17.965], [5.286, 6.471, 13.47], [5.583, 9.138, 21.936], [9.094, 5.136, 20.352], [3.833, -0.068, 22.307], [9.08, 7.662, 20.55], [3.886, 2.868, 16.181], [6.18, 8.728, 17.678], [2.17, 2.1, 16.922], [7.329, 7.991, 22.364], [5.582, 2.416, 20.544], [7.334, 5.181, 22.306], [5.583, 3.888, 21.935], [2.192, 5.066, 18.328], [0.682, 9.217, 18.255], [10.836, 5.181, 22.311], [3.833, 5.183, 22.309], [3.834, 7.992, 22.362], [9.094, -0.115, 20.352], [2.085, 5.135, 20.352], [10.835, -0.07, 22.309], [10.641, 7.59, 17.173], [8.944, 1.111, 16.73], [9.083, 2.413, 20.549], [3.856, 6.24, 18.755], [0.727, 8.257, 15.41], [8.876, 3.564, 16.513], [2.082, 7.663, 20.551], [9.123, 6.26, 16.717], [7.294, 7.383, 16.731], [3.831, 6.552, 20.836], [7.33, 6.552, 20.838], [2.083, 9.138, 21.937], [5.834, 6.117, 16.534], [5.612, 0.934, 16.418], [7.523, 9.274, 12.65], [5.588, -0.111, 20.351], [10.835, 2.741, 22.359], [9.083, 9.136, 21.936], [7.331, 2.742, 22.36], [2.086, 2.413, 20.547], [2.085, 3.887, 21.936], [9.295, -0.143, 18.244], [3.835, 2.741, 22.361], [5.132, 9.4, 14.637], [5.559, 5.051, 18.132], [7.332, 1.303, 20.836], [10.839, 6.295, 18.764], [7.264, 0.891, 18.62], [9.086, 3.887, 21.936], [5.468, -0.129, 18.244], [7.321, 3.722, 18.526], [7.324, 2.4, 17.048], [10.834, 1.3, 20.835], [5.584, 5.138, 20.35], [10.972, 3.91, 17.881], [1.204, 8.094, 12.339], [10.199, 4.288, 12.486], [2.008, 1.396, 13.098], [4.608, 9.412, 11.928], [8.891, 8.702, 17.297], [7.608, 7.816, 14.674], [3.764, 3.851, 17.985], [7.176, 5.364, 13.012], [0.802, 0.278, 16.123], [3.766, 5.13, 12.976]]}, "run_times": ["melt and quench of 2 cells with the learned potential PET-MAD, 64 runs (154 atoms): 2,175 to 4,203 s each on 4 vCPUs (AMD EPYC, Intel Xeon).", "r²SCAN relaxation, 128 runs (154 atoms): 75 to 1,168 s each on 16 vCPUs (AMD EPYC, Intel Xeon).", "HSE06 single point, 4 runs (154 atoms): 345 to 671 s each on 16 vCPUs (AMD EPYC, Intel Xeon)."]}